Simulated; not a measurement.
{"what": "The passage of one Fe atom through monolayer GaS with no defect.", "series": ["Metals through monolayer GaS with no defect (the metal changes)", "Fe through openings in monolayer GaS (the opening changes)", "Fe through sheets with no defect (the sheet changes)"], "method": "Plane-wave PAW DFT in our DFT code, with a smooth cutoff about 510 eV, Gaussian smearing of 0.01 eV, a dipole correction and a search for lower electronic states at each minimum and top. Structures, and every value that names no other method, are from r²SCAN+rVV10 on Γ alone, at its own lattice constant. The values of HSE06+rVV10, rev-vdW-DF2, RPBE are single points at those structures, and not their own minima or saddles. HSE06's rVV10 has our DFT code's own fitted damping. RPBE has no dispersion. Each value under energies includes the change that r²SCAN+rVV10 gave on a Γ-centred 3×3 k-mesh. The periodic cell is neutral, with one guest, and the sheet free-standing, with no substrate, metal film or field. Energies are static, with no zero-point or thermal terms, and with collinear spin and no spin–orbit coupling.", "search": "The learned potential PET-MAD-S 1.6 proposed the structures: it dropped the atom on up to ten spots of each face (or of one, where they're alike) and put it at 16 random places in the sheet, all within 2.7 Å of the cell's middle, and relaxed 3 ways through, of which 1 had its minima relaxed in DFT. The minima and tops given here were then relaxed in r²SCAN+rVV10, with every atom free and the cell fixed, the tops by a climbing elastic band. The atom was also dropped on any of the usual sites that those lacked in r²SCAN+rVV10 itself. The path is the lowest over all those hops, which may be joined through copies by symmetry. Hops that looked far lower than the highest weren't climbed. No search was made for a path on which one of the sheet's atoms goes on in the guest's place, so a lower route may exist. Bands were split at their relaxed dips, which then count as stops.", "lab_check": "The barriers are unchecked, as we found no measured one for a metal's passage through a known opening. Against related measurements, mostly on supported sheets or bulk crystals, r²SCAN+rVV10 missed two of our marks. Taking a top under the free atom's energy plus 0.3 eV as passable, it gave 4 of 5 reported outcomes (3 of them inferred with DFT's help), but not the only one that was blocked, Au at bilayer silica. For K on graphene it gave a binding 46% (0.46 eV) stronger, and a height just over 7% lower, than those on graphite, against marks of 25% and 7%. It met our marks on 6 bond lengths in graphene's holes (1.2% off on average; 4 are EXAFS fits of N-doped carbon powders) and on adatoms' sites and magnetism (5 of 6 right, but not Co's site).", "known_errors": "The search can miss a lower path or minimum. A second one, with other random starts and twice the effort, moved 5 of 58 random cases' barriers by over 0.1 eV: one down by 0.4 eV (53%), and four up by 8 to 14%. Another learned potential led DFT to a barrier over 0.1 eV lower in 2 of 27 (by 4 to 5%), and to such a deeper minimum in 1 of 28 (by 7% of its binding). Cells about twice as large moved 10 barriers by 0.05 eV on average (1.5% of their mean, but 45% of the smallest), and their binding energies by up to 7%, though the cases that depend most on the k-mesh weren't among them. In 4 cases VASP, on the same structures, differed by up to 0.02 eV in the barrier (at most 8%) and up to 0.13 eV in the binding energy (29% of that one).", "definitions": "A minimum counts if the guest has pulled none of the sheet's atoms from its place, or else only where no other was found. A landing is the lowest such one that an atom dropped from that side relaxed into, which can lie within the sheet, or at which the proposed paths stopped at over 2.8 Å from the middle on that side, if the way from there has the same top. A barrier is the path's top over that landing, so it leaves out the energy to get away again afterwards. The binding energy is the free atom's and the empty sheet's, less that of the deepest minimum that counts, which needn't lie on the path. A height is over the sheet's middle plane, as that lies about the atom. The solid metal is bcc Fe. An atom is out of its place if it has lost over half of its bonds or, except at a landing, if the guest has taken its site. Such exchanges weren't searched for, and can lie much deeper. Where the atom slides on from such a landing, over humps of under 0.1 eV, to a minimum that still lies over 0.2 Å on its side, that is the landing instead.", "empty_sheet": {"cell": "Ga32S32", "unstrained_lattice_constant_A": 3.577, "faces_are_alike": true, "widest_straight_channel_radius_to_the_nuclei_A": 2.06, "cell_moment_muB": {"r²SCAN+rVV10": 0.0, "HSE06+rVV10": 0.0, "rev-vdW-DF2": 0.0, "RPBE": 0.0}, "highest_filled_and_lowest_empty_level_from_the_upper_vacuum_eV": {"r²SCAN+rVV10": [-6.58, -3.68], "HSE06+rVV10": [-6.94, -3.62]}}, "free_atom_moment_muB": {"r²SCAN+rVV10": 4.0, "HSE06+rVV10": 4.0, "rev-vdW-DF2": 4.0, "RPBE": 4.0}, "outcome": "From above the atom can stop at a height of 3.9 Å, but a way that never rises more than 0.1 eV above that leads on to a minimum that is 1.11 eV lower, in r²SCAN+rVV10 on the coarser k-mesh, if the spin changes freely. So that minimum is taken as the landing. A trap lies on the path, out of which the atom has to climb about 1.7 eV in r²SCAN+rVV10, more than the barrier from above.", "energies": {"barrier_from_above_eV": {"r²SCAN+rVV10": 0.9, "HSE06+rVV10": 0.8, "rev-vdW-DF2": 0.89, "RPBE": 0.98}, "binding_energy_eV": {"r²SCAN+rVV10": 2.74, "HSE06+rVV10": 1.76, "rev-vdW-DF2": 2.97, "RPBE": 2.29}, "top_over_the_free_atom_eV": {"r²SCAN+rVV10": -1.01, "HSE06+rVV10": -0.08, "rev-vdW-DF2": -1.3, "RPBE": -0.49}, "top_over_the_deepest_minimum_eV": {"r²SCAN+rVV10": 1.74, "HSE06+rVV10": 1.69, "rev-vdW-DF2": 1.67, "RPBE": 1.8}, "deepest_minimum_over_the_solid_metal_eV": {"r²SCAN+rVV10": 2.14}, "top_over_the_solid_metal_eV": {"r²SCAN+rVV10": 3.88}}, "agreement": {"barrier_from_above": "The 4 functionals span 0.18 eV (20% of r²SCAN+rVV10's value), and agree on the sign.", "binding_energy": "The 4 functionals span 1.21 eV (44% of r²SCAN+rVV10's value), and agree on the sign.", "top_over_the_free_atom": "The 4 functionals span 1.22 eV (121% of r²SCAN+rVV10's value), and agree on the sign."}, "landing_from_above": {"height_A": 2.4, "nearest_neighbours_A": {"S": [2.24, 2.24, 2.25], "Ga": [2.4, 2.41, 2.41]}, "guest_hirshfeld_moment_muB": 2.13, "guest_bader_charge_e": 0.46, "largest_move_of_a_sheet_atom_A": 0.29, "cell_moment_muB": {"r²SCAN+rVV10": 2.0, "HSE06+rVV10": 2.0, "rev-vdW-DF2": 2.0, "RPBE": 2.0}, "highest_filled_and_lowest_empty_level_from_the_upper_vacuum_eV": {"r²SCAN+rVV10": [-5.48, -3.87], "HSE06+rVV10": [-5.69, -3.71]}}, "deepest_minimum": {"height_A": 0.0, "nearest_neighbours_A": {"Ga": [2.4, 2.4, 2.4, 2.4, 2.42, 2.42]}, "guest_hirshfeld_moment_muB": 1.92, "guest_bader_charge_e": 0.02, "largest_move_of_a_sheet_atom_A": 0.38, "cell_moment_muB": {"r²SCAN+rVV10": 2.0, "HSE06+rVV10": 2.0, "rev-vdW-DF2": 2.0, "RPBE": 2.0}, "highest_filled_and_lowest_empty_level_from_the_upper_vacuum_eV": {"r²SCAN+rVV10": [-5.54, -4.23], "HSE06+rVV10": [-5.98, -3.88]}}, "top_of_the_path": {"height_A": 1.28, "nearest_neighbours_A": {"Ga": [2.31, 2.31, 2.31], "S": [2.38, 2.39, 2.39]}, "guest_hirshfeld_moment_muB": 2.11, "guest_bader_charge_e": 0.41, "largest_move_of_a_sheet_atom_A": 0.24, "cell_moment_muB": {"r²SCAN+rVV10": 2.0, "HSE06+rVV10": 2.0, "rev-vdW-DF2": 2.0, "RPBE": 2.0}, "highest_filled_and_lowest_empty_level_from_the_upper_vacuum_eV": {"r²SCAN+rVV10": [-5.08, -3.97], "HSE06+rVV10": [-5.37, -3.87]}, "energy_of_bending_the_sheet_alone_eV": 0.78}, "path": {"about": "From above to below, in r²SCAN+rVV10, without the finer mesh. Energies count from the landing from above, and the images' include the smearing's entropy.", "steps": [{"minimum_eV": 0.0, "height_A": 2.4, "nearest_neighbours_A": {"S": [2.24, 2.24, 2.25], "Ga": [2.4, 2.41, 2.41]}}, {"hop": "climbed", "top_eV": 0.85, "images_height_A": [2.4, 1.99, 1.28, 0.59], "images_eV": [0.0, 0.28, 0.85, 0.29], "images_cell_moment_muB": [2.0, 2.0, 2.0, 2.0]}, {"minimum_eV": 0.23, "height_A": 0.5, "nearest_neighbours_A": {"Ga": [2.33, 2.33, 2.33, 2.55, 2.55, 2.55]}}, {"hop": "climbed", "top_eV": 0.54, "images_height_A": [0.5, 0.24, 0.0, -0.0, 0.0], "images_eV": [0.23, 0.54, 0.19, -0.39, -0.87], "images_cell_moment_muB": [2.0, 2.0, 2.0, 2.0, 2.0]}, {"minimum_eV": -0.87, "height_A": 0.0, "nearest_neighbours_A": {"Ga": [2.4, 2.4, 2.4, 2.4, 2.42, 2.42]}}, {"hop": "climbed", "top_eV": 0.54, "images_height_A": [0.0, -0.0, -0.01, -0.24, -0.5], "images_eV": [-0.87, -0.43, 0.19, 0.54, 0.23], "images_cell_moment_muB": [2.0, 2.0, 2.0, 2.0, 2.0]}, {"minimum_eV": 0.23, "height_A": -0.5, "nearest_neighbours_A": {"Ga": [2.33, 2.33, 2.33, 2.55, 2.55, 2.55]}}, {"hop": "a copy of another by symmetry", "top_eV": 0.85, "images_height_A": [-0.59, -1.28, -1.99, -2.4], "images_eV": [0.29, 0.85, 0.28, 0.0], "images_cell_moment_muB": [2.0, 2.0, 2.0, 2.0]}, {"minimum_eV": 0.0, "height_A": -2.4, "nearest_neighbours_A": {"S": [2.24, 2.24, 2.25], "Ga": [2.4, 2.41, 2.41]}}]}, "structures": {"about": "Cartesian positions in Å, from r²SCAN+rVV10, of the guest and of 24 of the sheet's atoms about its way.", "cell": [[14.308, 0.0, 0.0], [-7.154, 12.391, 0.0], [0.0, 0.0, 19.0]], "empty": ["Ga 0.00 2.07 1.22", "Ga 0.00 2.07 -1.22", "S 1.79 1.03 2.29", "S 1.79 1.03 -2.29", "S 0.00 4.13 2.29", "S 0.00 4.13 -2.29", "Ga 1.79 -1.03 1.22", "Ga 1.79 -1.03 -1.22", "S 3.58 -2.07 2.29", "S 3.58 -2.07 -2.29", "Ga 3.58 2.07 1.22", "Ga 3.58 2.07 -1.22", "S -3.58 -2.07 2.29", "S -3.58 -2.07 -2.29", "Ga -3.58 2.07 1.22", "Ga -3.58 2.07 -1.22", "S -1.79 1.03 2.29", "S -1.79 1.03 -2.29", "Ga 0.00 -4.13 1.22", "Ga 0.00 -4.13 -1.22", "Ga -1.79 -1.03 1.22", "Ga -1.79 -1.03 -1.22", "S 0.00 -2.07 2.29", "S 0.00 -2.06 -2.29"], "landing_from_above": ["Fe 0.01 0.00 2.44", "Ga 0.00 2.07 1.22", "Ga 0.00 2.09 -1.22", "S 1.94 1.13 2.51", "S 1.78 1.03 -2.29", "S 0.00 4.13 2.30", "S 0.00 4.14 -2.31", "Ga 1.79 -1.03 1.21", "Ga 1.81 -1.05 -1.23", "S 3.57 -2.06 2.30", "S 3.59 -2.07 -2.32", "Ga 3.59 2.08 1.20", "Ga 3.57 2.06 -1.24", "S -3.58 -2.06 2.30", "S -3.59 -2.07 -2.31", "Ga -3.60 2.08 1.20", "Ga -3.57 2.06 -1.24", "S -1.94 1.12 2.50", "S -1.78 1.03 -2.28", "Ga 0.00 -4.15 1.20", "Ga 0.00 -4.12 -1.24", "Ga -1.79 -1.04 1.22", "Ga -1.81 -1.04 -1.22", "S -0.01 -2.24 2.51", "S 0.00 -2.05 -2.29"], "deepest_minimum": ["Fe -1.71 0.99 0.00", "Ga -0.07 2.06 1.37", "Ga -0.07 2.06 -1.37", "S 1.80 1.04 2.29", "S 1.80 1.04 -2.29", "S 0.01 4.16 2.33", "S 0.01 4.16 -2.32", "Ga 1.77 -1.02 1.22", "Ga 1.77 -1.02 -1.22", "S 3.57 -2.06 2.29", "S 3.57 -2.06 -2.29", "Ga 3.59 2.08 1.22", "Ga 3.59 2.08 -1.22", "S -3.60 -2.09 2.32", "S -3.60 -2.09 -2.32", "Ga -3.46 2.00 1.32", "Ga -3.46 2.00 -1.32", "S -1.78 1.03 2.67", "S -1.78 1.03 -2.67", "Ga 0.00 -4.14 1.22", "Ga 0.00 -4.14 -1.22", "Ga -1.82 -0.97 1.37", "Ga -1.82 -0.97 -1.37", "S 0.00 -2.08 2.29", "S 0.00 -2.08 -2.29"], "top_of_the_path": ["Fe 0.00 0.00 1.31", "Ga 0.00 2.31 1.26", "Ga 0.00 2.09 -1.21", "S 1.86 1.07 2.36", "S 1.78 1.03 -2.27", "S 0.00 4.24 2.38", "S 0.00 4.14 -2.34", "Ga 2.00 -1.15 1.25", "Ga 1.81 -1.05 -1.21", "S 3.67 -2.12 2.38", "S 3.59 -2.07 -2.34", "Ga 3.57 2.06 1.20", "Ga 3.58 2.07 -1.23", "S -3.67 -2.12 2.38", "S -3.59 -2.07 -2.34", "Ga -3.57 2.06 1.20", "Ga -3.58 2.07 -1.23", "S -1.86 1.07 2.36", "S -1.78 1.03 -2.27", "Ga 0.00 -4.12 1.20", "Ga 0.00 -4.13 -1.23", "Ga -2.00 -1.15 1.25", "Ga -1.81 -1.05 -1.21", "S 0.00 -2.14 2.36", "S 0.00 -2.05 -2.27"]}, "run_times": ["relaxation with r²SCAN+rVV10 in our DFT code (4 atoms): 8 s on 8 vCPUs (AMD EPYC).", "starting structures, relaxed by the learned potential PET-MAD-S 1.6 (64 atoms): 28 s on 4 vCPUs (AMD EPYC).", "r²SCAN+rVV10 relaxations in our DFT code, with searches for lower electronic states, 12 runs (64 to 65 atoms): 24 to 670 s each on 16 vCPUs (AMD EPYC, Intel Xeon).", "a search for resting places and paths, by the learned potential PET-MAD-S 1.6 (65 atoms): 292 s on 8 vCPUs (Intel Xeon).", "r²SCAN+rVV10 climbing elastic band in our DFT code, with a search for lower electronic states at its top, 4 runs (65 atoms): 543 to 2,048 s each on 16 vCPUs (AMD EPYC).", "single points in our DFT code, with searches for lower electronic states, by r²SCAN+rVV10, rev-vdW-DF2, RPBE, 5 runs (1 to 65 atoms): 177 to 1,147 s each on 16 vCPUs (AMD EPYC, Intel Xeon).", "HSE06+rVV10 single point in our DFT code, started from r²SCAN+rVV10's, with searches for lower electronic states, 2 runs (65 atoms): 25 to 36 s each on one H100.", "HSE06+rVV10 single point in our DFT code, started from r²SCAN+rVV10's, with searches for lower electronic states (65 atoms): 1,897 s on 16 vCPUs (Intel Xeon).", "single points in our DFT code, with searches for lower electronic states, by r²SCAN+rVV10 (64 atoms): 34 s on 16 vCPUs (AMD EPYC).", "HSE06+rVV10 single point in our DFT code, started from r²SCAN+rVV10's, with searches for lower electronic states, 2 runs (1 to 64 atoms): 28 to 29 s each on one H200.", "r²SCAN+rVV10 relaxation of the solid metal in our DFT code (1 atoms): 9 s on 8 vCPUs (AMD EPYC)."]}